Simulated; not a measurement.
{"formula": "Mg2Fe3Ge", "space_group": "P6_3/mmc", "property": "altermagnetism and spin splitting", "method": {"name": "r²SCAN", "program": "dft", "known_error": "Its classing of a given order agreed with a second analysis for all 137 antiferromagnets in our tests, so it is as sure as the calculated order and structure."}, "notes": ["The remaining notes are on the crystal's structure and ground state.", "r²SCAN puts the magnetic metals Cr, Fe and Co too low in energy beside many of their compounds, so one that has been made can seem unstable, most of all where that element is among its competing phases.", "r²SCAN can give a metal moments that are too large, or that the real one lacks, and can choose the wrong order."], "structure": {"cell": {"a": 5.05, "c": 8.157}, "sites": [["Mg", "4f", "1/3", "2/3", 0.0626], ["Fe", "6h", 0.8344, 0.6688, 0.25], ["Ge", "2a", 0, 0, 0]], "relaxed_in": "r²SCAN", "starting_structure": "a calculated one from the Alexandria database"}, "values": {"is_altermagnet": false, "largest_spin_moment_within_a_sphere_μB": 2.75, "best_other_order_less_best_altermagnet_meV_per_magnetic_atom": -240}, "ground_state": {"method": "r²SCAN", "program": "dft", "energy_above_hull_meV_per_atom": 146, "magnetic_order": "antiferromagnetic"}, "notes_on_the_results": {"notes": ["In the calculated order, spins are parallel out to 2.54 Å, and opposed in all of the Fe–Fe pairs at 4.33 Å and in none at 4.37 Å. The real crystal's pattern can be another.", "It isn't an altermagnet, since an inversion takes one spin's atoms to the other's, which makes the two spins' bands the same at every k-point. Of the orders that were searched, the best altermagnet lies 240 meV per Fe higher. That compares the best order of each sort on the structure and k-points of the search's rougher runs, and so leaves out what each gains by relaxing."]}}